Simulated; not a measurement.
{"material": "amorphous AlN on Ga₂AsP", "family": "amorphous insulators on silicon, germanium and other cubic channels", "design": {"channel": "Ga2AsP", "host": "Al", "guest": null, "share": 0.2, "nitrogen": 1}, "what": "one periodic stack of amorphous AlN and Ga₂AsP(001), with two interfaces", "formula": "Al89Ga48As20N97P20", "method": "A stack is periodic, with two abrupt interfaces on Ga₂AsP(001), and has no native oxide, interlayer, hydrogen or fixed charge. Both of the channel's faces end in Ga. The insulator has just enough extra anions to take the electrons of the faces' cut bonds. The channel is an unstrained, ordered cell of eight atoms, and not a random alloy. The insulator was melted and quenched between the faces by the learned potential PET-MAD, with every mass set to 25 u, under restraints that keep the channel whole, its back bonds free of anions, the anions apart and the film unpolarised. Then r²SCAN relaxed it for up to about eight steps at one k-point, with the channel's inner planes held, and lined up the two sides by the potentials at their atoms. The insulator's edges are medians over 6 cells of the glass alone, which PET-MAD quenched and r²SCAN relaxed. They are from PBE0 with 1/ε∞ of exact exchange, in one snapshot of PET-MAD's zero-point and 300 K vibrations. The channel's edges are HSE06's at r²SCAN's lattice, with the valence edge raised as spin–orbit coupling raises r²SCAN's. The code is our DFT code, but for the channel's lattice and spin–orbit shift and the glass's ε∞, which are VASP's.", "check_against_measurements": {"summary": "This method failed its check, against internal photoemission from one group on 12 channels and photoemission from seven groups on silicon. Between channels, a change in the insulator's conduction edge over the channel's valence edge was 0.68 eV off (root mean square), where 0.5 was allowed and predicting no change gives 0.70. A change of insulator was 0.69 eV off for electrons, against 0.64, and 0.87 for holes, against 0.92. Without silica, both were about twice as far off as predicting no change. Against internal photoemission, the conduction edges of insulators other than silica lay 0.5 eV too low on silicon, on average, and 0.5 eV too high on germanium. Barriers for holes were 0.7 eV too high on average, and Al₂O₃'s and HfO₂'s on silicon 0.9 to 2.3 eV too high. Nine of the alloy channels weren't compared, SiGe among them. The channel's gap, which the barrier for electrons subtracts, is unchecked, as are the density, the permittivity and the bonds.", "properties": {}}, "caveats": ["The potential feels no long-range field, and it sets where the ions near the interface end up, and so the interface's dipole. Melting eight pairs again in r²SCAN moved their mean barriers by up to 0.7 eV, and the standard errors leave that out.", "A stack has a gap if r²SCAN gives it over 0.3 eV at its one k-point. The others are averaged in, and the mean is unsound if they are the majority.", "By our own rule, a cell is partly crystallised if its cations' strongest Bragg peak is over half a perfect crystal's. Glassy ones have 0.15 to 0.4 of it, and some lie between.", "The hybrid's gaps of these glasses can miss those of real films by about 2 eV either way. Silica's is 9.9 eV against a measured 8.9 (Afanas'ev and Stesmans, 2000)."], "this_stack": {"electron_barrier_ev": 0.851, "hole_barrier_ev": 0.972, "r2scan_gap_at_one_k_point_ev": 0.012}, "mean_of_all_stacks": {"electron_barrier_ev": 0.539, "hole_barrier_ev": 1.284, "percent_with_a_gap": 90.0}, "partly_crystallised": false, "strongest_bragg_peak_of_the_cations": 0.217, "mean_atom_of_the_channel_faces": {"bonds_to_insulator_anions": 1.5, "bonds_to_insulator_cations": 0.25, "bonds_along_the_face": 0.125, "share_with_under_four_bonds": 0.375}, "largest_force_left_ev_angstrom": 0.041, "quench_ps": 13.8, "structure_from_learned_potential": {"lattice_angstrom": [[11.115, 0.0, 0.0], [0.0, 11.115, 0.0], [0.0, 0.0, 33.809]], "sites_fractional": [["Ga", 0.0788, 0.0748, 0.4293], ["Ga", 0.252, 0.2908, 0.401], ["Ga", 0.0388, 0.5468, 0.4264], ["Ga", 0.1836, 0.7163, 0.4043], ["Ga", 0.4929, 0.985, 0.3947], ["Ga", 0.7324, 0.2529, 0.4138], ["Ga", 0.4538, 0.5045, 0.4102], ["Ga", 0.7833, 0.7856, 0.4167], ["P", 0.1115, 0.4009, 0.3679], ["As", 0.3681, 0.1333, 0.3652], ["P", 0.1171, 0.8924, 0.373], ["As", 0.3545, 0.6371, 0.366], ["P", 0.6151, 0.3856, 0.3724], ["As", 0.8805, 0.1244, 0.3779], ["P", 0.642, 0.8708, 0.3666], ["As", 0.8805, 0.6281, 0.3777], ["Ga", 0.9983, 0.2508, 0.3319], ["Ga", 0.2417, 0.9952, 0.3279], ["Ga", 0.0031, 0.755, 0.3313], ["Ga", 0.2417, 0.5014, 0.3257], ["Ga", 0.5103, 0.2562, 0.3286], ["Ga", 0.7597, 0.0093, 0.3296], ["Ga", 0.5057, 0.7485, 0.3283], ["Ga", 0.7458, 0.5019, 0.3321], ["P", 0.125, 0.125, 0.2877], ["As", 0.375, 0.375, 0.2877], ["P", 0.125, 0.625, 0.2877], ["As", 0.375, 0.875, 0.2877], ["P", 0.625, 0.125, 0.2877], ["As", 0.875, 0.375, 0.2877], ["P", 0.625, 0.625, 0.2877], ["As", 0.875, 0.875, 0.2877], ["Ga", 0.0044, 0.0, 0.2466], ["Ga", 0.2456, 0.25, 0.2466], ["Ga", 0.0044, 0.5, 0.2466], ["Ga", 0.2456, 0.75, 0.2466], ["Ga", 0.5044, 0.0, 0.2466], ["Ga", 0.7456, 0.25, 0.2466], ["Ga", 0.5044, 0.5, 0.2466], ["Ga", 0.7456, 0.75, 0.2466], ["P", 0.125, 0.375, 0.2055], ["As", 0.375, 0.125, 0.2055], ["P", 0.125, 0.875, 0.2055], ["As", 0.375, 0.625, 0.2055], ["P", 0.625, 0.375, 0.2055], ["As", 0.875, 0.125, 0.2055], ["P", 0.625, 0.875, 0.2055], ["As", 0.875, 0.625, 0.2055], ["Ga", 0.0044, 0.25, 0.1644], ["Ga", 0.2456, 0.0, 0.1644], ["Ga", 0.0044, 0.75, 0.1644], ["Ga", 0.2456, 0.5, 0.1644], ["Ga", 0.5044, 0.25, 0.1644], ["Ga", 0.7456, 0.0, 0.1644], ["Ga", 0.5044, 0.75, 0.1644], ["Ga", 0.7456, 0.5, 0.1644], ["P", 0.125, 0.125, 0.1233], ["As", 0.375, 0.375, 0.1233], ["P", 0.125, 0.625, 0.1233], ["As", 0.375, 0.875, 0.1233], ["P", 0.625, 0.125, 0.1233], ["As", 0.875, 0.375, 0.1233], ["P", 0.625, 0.625, 0.1233], ["As", 0.875, 0.875, 0.1233], ["Ga", 0.0153, 0.9965, 0.0796], ["Ga", 0.2563, 0.2362, 0.0794], ["Ga", 0.0009, 0.5052, 0.0834], ["Ga", 0.2362, 0.7576, 0.081], ["Ga", 0.502, 0.0067, 0.0799], ["Ga", 0.7442, 0.2517, 0.0831], ["Ga", 0.5033, 0.4981, 0.084], ["Ga", 0.7448, 0.7573, 0.081], ["P", 0.1167, 0.3702, 0.0431], ["As", 0.3854, 0.1203, 0.0316], ["P", 0.1341, 0.8807, 0.0321], ["As", 0.3739, 0.6272, 0.0446], ["P", 0.6253, 0.3782, 0.0416], ["As", 0.8768, 0.1262, 0.0416], ["P", 0.6243, 0.8819, 0.0397], ["As", 0.8898, 0.6397, 0.0378], ["Ga", 0.9559, 0.2901, 0.0046], ["Ga", 0.3087, 0.9516, 0.9815], ["Ga", 0.9798, 0.793, 0.9892], ["Ga", 0.2306, 0.5122, 0.0103], ["Ga", 0.528, 0.2523, 0.9914], ["Ga", 0.7517, 0.0097, 0.9973], ["Ga", 0.4985, 0.7479, 0.0006], ["Ga", 0.7114, 0.5492, 0.014], ["N", 0.4335, 0.6238, 0.6373], ["N", 0.3917, 0.1959, 0.4903], ["N", 0.6812, 0.2844, 0.6456], ["N", 0.6157, 0.1974, 0.4562], ["Al", 0.0542, 0.4088, 0.9369], ["N", 0.9621, 0.65, 0.8356], ["N", 0.3679, 0.3721, 0.4346], ["N", 0.2224, 0.6411, 0.875], ["Al", 0.4101, 0.1477, 0.5437], ["N", 0.3586, 0.2828, 0.7657], ["N", 0.2166, 0.3841, 0.5209], ["Al", 0.7744, 0.5777, 0.5577], ["N", 0.566, 0.3121, 0.8405], ["Al", 0.7216, 0.7748, 0.9475], ["Al", 0.1715, 0.9632, 0.5181], ["Al", 0.3, 0.3918, 0.9368], ["N", 0.3027, 0.8506, 0.5201], ["N", 0.2801, 0.7779, 0.7646], ["N", 0.8005, 0.6301, 0.7519], ["N", 0.8182, 0.8333, 0.4666], ["N", 0.6457, 0.018, 0.8289], ["N", 0.005, 0.9376, 0.5435], ["N", 0.2394, 0.7796, 0.6031], ["Al", 0.9839, 0.2773, 0.7149], ["N", 0.2998, 0.0943, 0.7093], ["Al", 0.5646, 0.6467, 0.8091], ["N", 0.3277, 0.5888, 0.713], ["N", 0.3532, 0.3984, 0.884], ["Al", 0.2054, 0.3396, 0.7808], ["Al", 0.6281, 0.0612, 0.9234], ["Al", 0.6812, 0.8434, 0.5954], ["Al", 0.4931, 0.3112, 0.4691], ["Al", 0.8988, 0.5361, 0.7133], ["Al", 0.6236, 0.161, 0.8548], ["N", 0.5668, 0.754, 0.5044], ["N", 0.9878, 0.8371, 0.7712], ["Al", 0.3104, 0.7714, 0.7095], ["N", 0.1757, 0.2493, 0.6032], ["N", 0.6676, 0.1491, 0.9693], ["Al", 0.5562, 0.7038, 0.6649], ["N", 0.7779, 0.6555, 0.9129], ["Al", 0.1582, 0.2487, 0.5487], ["N", 0.8737, 0.8804, 0.8679], ["Al", 0.0578, 0.5215, 0.5268], ["Al", 0.4965, 0.7789, 0.4565], ["Al", 0.233, 0.0862, 0.6028], ["Al", 0.4761, 0.3789, 0.7943], ["N", 0.6964, 0.5696, 0.8337], ["Al", 0.2666, 0.2952, 0.4764], ["N", 0.1893, 0.5146, 0.9574], ["Al", 0.9855, 0.3077, 0.8118], ["Al", 0.951, 0.912, 0.9201], ["Al", 0.7281, 0.9076, 0.6863], ["N", 0.8438, 0.3021, 0.4544], ["Al", 0.9221, 0.9415, 0.4911], ["Al", 0.9375, 0.999, 0.6823], ["Al", 0.924, 0.6868, 0.8904], ["N", 0.0822, 0.0226, 0.6446], ["Al", 0.0863, 0.5451, 0.8522], ["N", 0.1264, 0.8799, 0.8396], ["N", 0.9992, 0.0965, 0.72], ["Al", 0.8266, 0.4924, 0.9227], ["N", 0.9831, 0.1366, 0.8252], ["N", 0.1626, 0.2962, 0.9239], ["N", 0.0323, 0.7641, 0.9316], ["N", 0.8086, 0.0667, 0.5109], ["Al", 0.2814, 0.6185, 0.6139], ["Al", 0.6759, 0.1734, 0.6937], ["N", 0.0724, 0.9778, 0.4713], ["N", 0.4705, 0.9808, 0.7755], ["N", 0.8432, 0.3747, 0.7125], ["Al", 0.1354, 0.0516, 0.8378], ["N", 0.4593, 0.3729, 0.9548], ["N", 0.5219, 0.0226, 0.5264], ["N", 0.5157, 0.8036, 0.5838], ["N", 0.0827, 0.6772, 0.5378], ["Al", 0.2474, 0.8047, 0.8635], ["Al", 0.0065, 0.2993, 0.4728], ["N", 0.8438, 0.3901, 0.8048], ["N", 0.7924, 0.7526, 0.5583], ["N", 0.3606, 0.0144, 0.6247], ["N", 0.5049, 0.1403, 0.8963], ["Al", 0.6864, 0.4115, 0.8233], ["Al", 0.5996, 0.3812, 0.553], ["N", 0.0031, 0.2395, 0.5263], ["N", 0.6811, 0.4069, 0.9208], ["N", 0.1635, 0.7787, 0.6855], ["Al", 0.3671, 0.6341, 0.766], ["Al", 0.3745, 0.5549, 0.8665], ["N", 0.7435, 0.5778, 0.4994], ["N", 0.6906, 0.8994, 0.7409], ["N", 0.7134, 0.0061, 0.5915], ["Al", 0.501, 0.6295, 0.5855], ["N", 0.2694, 0.0441, 0.9399], ["Al", 0.1712, 0.5924, 0.6908], ["Al", 0.5094, 0.2633, 0.6339], ["Al", 0.7506, 0.3284, 0.7562], ["N", 0.0039, 0.0617, 0.9107], ["N", 0.5233, 0.6247, 0.4406], ["N", 0.8964, 0.833, 0.695], ["Al", 0.8978, 0.0875, 0.8704], ["N", 0.8428, 0.8839, 0.9664], ["Al", 0.4973, 0.0735, 0.4743], ["Al", 0.6404, 0.5701, 0.7393], ["Al", 0.5752, 0.5816, 0.4913], ["N", 0.5046, 0.4347, 0.507], ["N", 0.7829, 0.057, 0.671], ["Al", 0.8533, 0.7247, 0.6523], ["N", 0.5153, 0.1497, 0.6805], ["Al", 0.2108, 0.3571, 0.6447], ["Al", 0.9678, 0.7807, 0.5631], ["Al", 0.1448, 0.1099, 0.6915], ["N", 0.4162, 0.5445, 0.8122], ["N", 0.8625, 0.5557, 0.6566], ["N", 0.6236, 0.6426, 0.9769], ["N", 0.4037, 0.8226, 0.9627], ["N", 0.161, 0.5229, 0.6383], ["Al", 0.6443, 0.0397, 0.7725], ["N", 0.3458, 0.5903, 0.5624], ["Al", 0.7376, 0.747, 0.505], ["N", 0.7555, 0.1513, 0.8914], ["Al", 0.9944, 0.5639, 0.6184], ["N", 0.9975, 0.5265, 0.9028], ["Al", 0.8918, 0.3242, 0.5611], ["N", 0.4701, 0.936, 0.4447], ["Al", 0.8419, 0.5708, 0.8039], ["N", 0.498, 0.626, 0.9014], ["N", 0.694, 0.1772, 0.7485], ["Al", 0.2372, 0.7247, 0.5474], ["Al", 0.2219, 0.3047, 0.8697], ["Al", 0.7592, 0.2611, 0.9351], ["Al", 0.4744, 0.8078, 0.9127], ["Al", 0.415, 0.0171, 0.6756], ["N", 0.9337, 0.488, 0.5692], ["N", 0.7502, 0.3314, 0.5304], ["N", 0.5313, 0.688, 0.758], ["N", 0.063, 0.2848, 0.7633], ["Al", 0.0414, 0.114, 0.771], ["N", 0.9967, 0.4724, 0.4766], ["Al", 0.3631, 0.445, 0.5382], ["Al", 0.7362, 0.4371, 0.6647], ["Al", 0.5267, 0.8487, 0.743], ["Al", 0.8241, 0.4436, 0.486], ["Al", 0.6485, 0.6539, 0.8766], ["Al", 0.1484, 0.1293, 0.9194], ["N", 0.3864, 0.8946, 0.8715], ["Al", 0.0391, 0.7576, 0.7224], ["N", 0.4791, 0.2757, 0.5763], ["N", 0.6943, 0.7879, 0.6485], ["N", 0.6289, 0.5286, 0.5777], ["Al", 0.754, 0.2118, 0.4906], ["Al", 0.1155, 0.8346, 0.6361], ["N", 0.9016, 0.3559, 0.9565], ["N", 0.1401, 0.2342, 0.4437], ["Al", 0.4358, 0.5085, 0.6782], ["N", 0.4563, 0.8473, 0.6911], ["Al", 0.7621, 0.134, 0.6221], ["Al", 0.1629, 0.874, 0.7838], ["Al", 0.3339, 0.0781, 0.7635], ["N", 0.6182, 0.4285, 0.7692], ["Al", 0.0367, 0.1931, 0.6281], ["Al", 0.9766, 0.8166, 0.8263], ["N", 0.0944, 0.27, 0.6744], ["Al", 0.9318, 0.0913, 0.5502], ["N", 0.1322, 0.3927, 0.8312], ["N", 0.6317, 0.8889, 0.9162], ["Al", 0.6769, 0.0325, 0.5419], ["Al", 0.1389, 0.6377, 0.9244], ["Al", 0.4999, 0.9179, 0.8276], ["Al", 0.4987, 0.3149, 0.8946], ["Al", 0.3814, 0.8611, 0.61], ["N", 0.2404, 0.0959, 0.5476], ["N", 0.3772, 0.3529, 0.6648], ["N", 0.045, 0.5922, 0.7234], ["N", 0.1863, 0.0408, 0.7843], ["N", 0.6054, 0.5418, 0.6867], ["Al", 0.3922, 0.2402, 0.7069], ["Al", 0.5595, 0.5151, 0.9414], ["N", 0.9011, 0.1921, 0.5969], ["Al", 0.8292, 0.8019, 0.748], ["N", 0.5972, 0.7813, 0.8409], ["Al", 0.7064, 0.8936, 0.8616], ["Al", 0.3586, 0.0553, 0.8944], ["N", 0.2383, 0.1405, 0.8667], ["N", 0.9836, 0.742, 0.6175], ["Al", 0.4672, 0.8604, 0.5325]]}, "structure_after_r2scan": {"lattice_angstrom": [[11.115, 0.0, 0.0], [0.0, 11.115, 0.0], [0.0, 0.0, 33.809]], "sites_fractional": [["Ga", 0.0969, 0.0585, 0.4324], ["Ga", 0.2541, 0.2836, 0.4026], ["Ga", 0.0371, 0.5334, 0.4281], ["Ga", 0.18, 0.7058, 0.4069], ["Ga", 0.4923, 0.9764, 0.3961], ["Ga", 0.7316, 0.243, 0.4156], ["Ga", 0.4567, 0.496, 0.4121], ["Ga", 0.7809, 0.7766, 0.4177], ["P", 0.1131, 0.3944, 0.3695], ["As", 0.3707, 0.1287, 0.3668], ["P", 0.1228, 0.8895, 0.3744], ["As", 0.3559, 0.6328, 0.3676], ["P", 0.6173, 0.3797, 0.3732], ["As", 0.8791, 0.1179, 0.377], ["P", 0.6422, 0.8669, 0.3669], ["As", 0.8811, 0.6224, 0.3786], ["Ga", 0.998, 0.2482, 0.3323], ["Ga", 0.2421, 0.9963, 0.3282], ["Ga", 0.0023, 0.753, 0.332], ["Ga", 0.24, 0.4999, 0.3267], ["Ga", 0.51, 0.254, 0.329], ["Ga", 0.7564, 0.0079, 0.3292], ["Ga", 0.5042, 0.7463, 0.3288], ["Ga", 0.7454, 0.5006, 0.3325], ["P", 0.125, 0.125, 0.2877], ["As", 0.375, 0.375, 0.2877], ["P", 0.125, 0.625, 0.2877], ["As", 0.375, 0.875, 0.2877], ["P", 0.625, 0.125, 0.2877], ["As", 0.875, 0.375, 0.2877], ["P", 0.625, 0.625, 0.2877], ["As", 0.875, 0.875, 0.2877], ["Ga", 0.0044, 0.0, 0.2466], ["Ga", 0.2456, 0.25, 0.2466], ["Ga", 0.0044, 0.5, 0.2466], ["Ga", 0.2456, 0.75, 0.2466], ["Ga", 0.5044, 0.0, 0.2466], ["Ga", 0.7456, 0.25, 0.2466], ["Ga", 0.5044, 0.5, 0.2466], ["Ga", 0.7456, 0.75, 0.2466], ["P", 0.125, 0.375, 0.2055], ["As", 0.375, 0.125, 0.2055], ["P", 0.125, 0.875, 0.2055], ["As", 0.375, 0.625, 0.2055], ["P", 0.625, 0.375, 0.2055], ["As", 0.875, 0.125, 0.2055], ["P", 0.625, 0.875, 0.2055], ["As", 0.875, 0.625, 0.2055], ["Ga", 0.0044, 0.25, 0.1644], ["Ga", 0.2456, 0.0, 0.1644], ["Ga", 0.0044, 0.75, 0.1644], ["Ga", 0.2456, 0.5, 0.1644], ["Ga", 0.5044, 0.25, 0.1644], ["Ga", 0.7456, 0.0, 0.1644], ["Ga", 0.5044, 0.75, 0.1644], ["Ga", 0.7456, 0.5, 0.1644], ["P", 0.125, 0.125, 0.1233], ["As", 0.375, 0.375, 0.1233], ["P", 0.125, 0.625, 0.1233], ["As", 0.375, 0.875, 0.1233], ["P", 0.625, 0.125, 0.1233], ["As", 0.875, 0.375, 0.1233], ["P", 0.625, 0.625, 0.1233], ["As", 0.875, 0.875, 0.1233], ["Ga", 0.0179, 0.9936, 0.0799], ["Ga", 0.2572, 0.2338, 0.08], ["Ga", 0.0031, 0.5024, 0.0835], ["Ga", 0.2379, 0.7541, 0.0812], ["Ga", 0.5026, 0.0049, 0.0803], ["Ga", 0.7467, 0.2478, 0.0832], ["Ga", 0.5058, 0.4947, 0.0842], ["Ga", 0.7462, 0.7535, 0.0813], ["P", 0.1163, 0.3643, 0.0441], ["As", 0.3807, 0.1136, 0.0323], ["P", 0.1331, 0.8731, 0.0323], ["As", 0.3737, 0.6209, 0.0452], ["P", 0.6244, 0.3699, 0.042], ["As", 0.8757, 0.117, 0.042], ["P", 0.6229, 0.8755, 0.0407], ["As", 0.8886, 0.6329, 0.038], ["Ga", 0.9557, 0.2811, 0.0059], ["Ga", 0.301, 0.9364, 0.9827], ["Ga", 0.9777, 0.7826, 0.9897], ["Ga", 0.2294, 0.506, 0.0109], ["Ga", 0.5252, 0.2416, 0.9927], ["Ga", 0.7493, 0.9988, 0.9983], ["Ga", 0.4979, 0.7399, 0.0018], ["Ga", 0.7114, 0.5393, 0.0144], ["N", 0.433, 0.6077, 0.6401], ["N", 0.3916, 0.1849, 0.4915], ["N", 0.6778, 0.2675, 0.6469], ["N", 0.6156, 0.1859, 0.4576], ["Al", 0.0507, 0.397, 0.9389], ["N", 0.9572, 0.6323, 0.8368], ["N", 0.3681, 0.3651, 0.4368], ["N", 0.218, 0.6263, 0.8761], ["Al", 0.4091, 0.1352, 0.5446], ["N", 0.3542, 0.2643, 0.768], ["N", 0.2163, 0.3705, 0.524], ["Al", 0.7775, 0.5637, 0.5599], ["N", 0.5607, 0.2958, 0.8426], ["Al", 0.7186, 0.7614, 0.9491], ["Al", 0.1705, 0.9475, 0.5212], ["Al", 0.2954, 0.3778, 0.9385], ["N", 0.3015, 0.8363, 0.5251], ["N", 0.2767, 0.7599, 0.7682], ["N", 0.7964, 0.6125, 0.7538], ["N", 0.8206, 0.8174, 0.4681], ["N", 0.6429, 0.0013, 0.8311], ["N", 0.0051, 0.9229, 0.5456], ["N", 0.239, 0.7613, 0.6063], ["Al", 0.98, 0.2592, 0.7164], ["N", 0.2955, 0.078, 0.7114], ["Al", 0.5607, 0.6306, 0.8114], ["N", 0.3243, 0.5706, 0.7161], ["N", 0.3481, 0.3828, 0.8859], ["Al", 0.2016, 0.3217, 0.783], ["Al", 0.6234, 0.047, 0.9253], ["Al", 0.6794, 0.8263, 0.5974], ["Al", 0.4935, 0.3008, 0.4708], ["Al", 0.8954, 0.5191, 0.7155], ["Al", 0.619, 0.1449, 0.8567], ["N", 0.5695, 0.743, 0.5063], ["N", 0.9849, 0.8186, 0.7727], ["Al", 0.3072, 0.7543, 0.7127], ["N", 0.1741, 0.2307, 0.6052], ["N", 0.6633, 0.1371, 0.9709], ["Al", 0.555, 0.6865, 0.6677], ["N", 0.7733, 0.6402, 0.9149], ["Al", 0.1575, 0.2325, 0.5506], ["N", 0.8695, 0.8529, 0.8701], ["Al", 0.065, 0.501, 0.5287], ["Al", 0.5102, 0.7688, 0.4568], ["Al", 0.2343, 0.0699, 0.6043], ["Al", 0.4714, 0.3624, 0.7966], ["N", 0.692, 0.5525, 0.8356], ["Al", 0.2678, 0.2865, 0.4784], ["N", 0.1853, 0.5029, 0.9584], ["Al", 0.9818, 0.2932, 0.8129], ["Al", 0.9459, 0.8979, 0.9207], ["Al", 0.7269, 0.8904, 0.6882], ["N", 0.8444, 0.2887, 0.4563], ["Al", 0.9221, 0.9272, 0.4927], ["Al", 0.9356, 0.9817, 0.6841], ["Al", 0.9158, 0.6772, 0.8907], ["N", 0.0787, 0.0035, 0.6471], ["Al", 0.0813, 0.5296, 0.8534], ["N", 0.1207, 0.8642, 0.8414], ["N", 0.9955, 0.0792, 0.7221], ["Al", 0.8242, 0.4795, 0.9241], ["N", 0.9796, 0.1223, 0.8267], ["N", 0.1576, 0.2827, 0.926], ["N", 0.0277, 0.751, 0.9333], ["N", 0.8085, 0.0515, 0.5127], ["Al", 0.281, 0.5997, 0.617], ["Al", 0.6719, 0.1561, 0.6949], ["N", 0.0755, 0.9613, 0.4738], ["N", 0.4677, 0.9647, 0.7774], ["N", 0.8392, 0.3573, 0.7143], ["Al", 0.1301, 0.0354, 0.8396], ["N", 0.455, 0.3604, 0.9563], ["N", 0.5213, 0.0107, 0.5282], ["N", 0.5142, 0.7875, 0.5859], ["N", 0.0841, 0.66, 0.5405], ["Al", 0.2439, 0.7887, 0.8639], ["Al", 0.007, 0.2833, 0.4742], ["N", 0.8386, 0.3726, 0.8066], ["N", 0.7932, 0.738, 0.5606], ["N", 0.3586, 0.9961, 0.6271], ["N", 0.5001, 0.125, 0.8982], ["Al", 0.6816, 0.3943, 0.8252], ["Al", 0.6021, 0.3684, 0.5542], ["N", 0.0032, 0.2243, 0.528], ["N", 0.6782, 0.3953, 0.9234], ["N", 0.1607, 0.7602, 0.6885], ["Al", 0.3646, 0.6163, 0.7685], ["Al", 0.3697, 0.5393, 0.8685], ["N", 0.7449, 0.5632, 0.5021], ["N", 0.6875, 0.8823, 0.7428], ["N", 0.7091, 0.9896, 0.5935], ["Al", 0.4997, 0.614, 0.5882], ["N", 0.2647, 0.0312, 0.9415], ["Al", 0.1685, 0.5747, 0.6934], ["Al", 0.5053, 0.2502, 0.6359], ["Al", 0.7477, 0.3118, 0.7582], ["N", 0.9994, 0.0476, 0.9117], ["N", 0.5312, 0.6138, 0.442], ["N", 0.8929, 0.8155, 0.697], ["Al", 0.8948, 0.084, 0.8725], ["N", 0.8393, 0.8725, 0.9677], ["Al", 0.4984, 0.0623, 0.4759], ["Al", 0.6365, 0.5519, 0.7416], ["Al", 0.5763, 0.5689, 0.4933], ["N", 0.5063, 0.4226, 0.5093], ["N", 0.7804, 0.0402, 0.6729], ["Al", 0.8507, 0.7073, 0.6541], ["N", 0.5111, 0.134, 0.6827], ["Al", 0.2067, 0.3396, 0.6468], ["Al", 0.9668, 0.766, 0.5654], ["Al", 0.1412, 0.0927, 0.6934], ["N", 0.4136, 0.5275, 0.8144], ["N", 0.86, 0.5385, 0.6589], ["N", 0.6206, 0.6325, 0.9786], ["N", 0.4009, 0.8114, 0.9639], ["N", 0.1585, 0.5057, 0.6411], ["Al", 0.6398, 0.022, 0.7744], ["N", 0.3455, 0.5709, 0.5657], ["Al", 0.74, 0.7324, 0.5071], ["N", 0.7509, 0.1393, 0.8934], ["Al", 0.9936, 0.547, 0.621], ["N", 0.9936, 0.5136, 0.9045], ["Al", 0.8923, 0.3088, 0.5631], ["N", 0.4719, 0.9243, 0.4462], ["Al", 0.8374, 0.5535, 0.8057], ["N", 0.4934, 0.6115, 0.9035], ["N", 0.6916, 0.1595, 0.7501], ["Al", 0.2392, 0.7067, 0.5515], ["Al", 0.2163, 0.2901, 0.8717], ["Al", 0.7539, 0.2491, 0.9372], ["Al", 0.4708, 0.7937, 0.9139], ["Al", 0.4113, 0.0002, 0.6782], ["N", 0.9355, 0.4726, 0.5714], ["N", 0.7511, 0.316, 0.5323], ["N", 0.5282, 0.6709, 0.7603], ["N", 0.0597, 0.269, 0.7648], ["Al", 0.0392, 0.0993, 0.7727], ["N", 0.9989, 0.4574, 0.4786], ["Al", 0.3674, 0.4213, 0.5434], ["Al", 0.7334, 0.4194, 0.6672], ["Al", 0.5241, 0.8315, 0.745], ["Al", 0.8257, 0.429, 0.4885], ["Al", 0.644, 0.6365, 0.8786], ["Al", 0.1441, 0.1158, 0.9206], ["N", 0.3818, 0.8794, 0.8729], ["Al", 0.0344, 0.7398, 0.7243], ["N", 0.4713, 0.27, 0.5773], ["N", 0.6919, 0.7709, 0.6507], ["N", 0.6305, 0.5151, 0.5798], ["Al", 0.7542, 0.1974, 0.4922], ["Al", 0.1143, 0.8171, 0.6389], ["N", 0.8972, 0.3448, 0.9581], ["N", 0.1433, 0.2215, 0.4455], ["Al", 0.4325, 0.4919, 0.6808], ["N", 0.4519, 0.8299, 0.6936], ["Al", 0.7607, 0.1169, 0.6237], ["Al", 0.1582, 0.8585, 0.7856], ["Al", 0.3302, 0.0629, 0.7657], ["N", 0.6141, 0.4094, 0.7713], ["Al", 0.0351, 0.173, 0.6299], ["Al", 0.973, 0.7979, 0.8273], ["N", 0.0907, 0.2521, 0.6761], ["Al", 0.9321, 0.0773, 0.5515], ["N", 0.1277, 0.3766, 0.8329], ["N", 0.6281, 0.8754, 0.918], ["Al", 0.6771, 0.0161, 0.5435], ["Al", 0.1313, 0.6233, 0.9249], ["Al", 0.4968, 0.9012, 0.8295], ["Al", 0.4919, 0.2992, 0.8962], ["Al", 0.381, 0.843, 0.6128], ["N", 0.2415, 0.0806, 0.5493], ["N", 0.3736, 0.3368, 0.6669], ["N", 0.0422, 0.5737, 0.7263], ["N", 0.1827, 0.025, 0.7864], ["N", 0.6028, 0.5241, 0.689], ["Al", 0.3876, 0.2234, 0.7089], ["Al", 0.5551, 0.5019, 0.9433], ["N", 0.9001, 0.1748, 0.5985], ["Al", 0.8255, 0.7837, 0.7497], ["N", 0.5933, 0.7649, 0.8431], ["Al", 0.7033, 0.8766, 0.8638], ["Al", 0.3536, 0.0399, 0.8958], ["N", 0.2326, 0.1259, 0.8686], ["N", 0.9825, 0.7244, 0.6197], ["Al", 0.4685, 0.8467, 0.5347]]}, "definitions": "The barrier for holes is the channel's valence edge less the insulator's, and that for electrons is the insulator's conduction edge less the channel's. By our own rule, the glass's valence edge passes over one filled level for every 20 anions, which in oxides usually puts it 0.2 to 0.7 eV under the highest, and with nitrogen can put it further. Its conduction edge passes over up to as many empty levels that are spread over fewer than ten atoms.", "run_times": ["r²SCAN and HSE06 on the channel's crystal in our DFT code (8 atoms): 49 s on 16 vCPUs (AMD EPYC).", "melt, quench and vibrations of the glass with PET-MAD, 6 runs (142 atoms): 3,089 to 3,964 s each on 4 vCPUs (AMD EPYC).", "r²SCAN relaxation of the glass in our DFT code, 6 runs (142 atoms): 77 to 174 s each on 16 vCPUs (AMD EPYC, Intel Xeon).", "levels of the glass in our DFT code, once with HSE06 and twice with dielectric-dependent PBE0, 6 runs (142 atoms): 147 to 551 s each on 16 vCPUs (AMD EPYC, Intel Xeon).", "melt and quench of the insulator on the channel with PET-MAD, 10 runs (274 atoms): 700 to 1,284 s each on 16 vCPUs (AMD EPYC, Intel Xeon).", "r²SCAN relaxation of the stack in our DFT code, 10 runs (274 atoms): 188 to 434 s each on 16 vCPUs (AMD EPYC, Intel Xeon)."]}